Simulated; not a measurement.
{"formula": "Y2Co2Sn", "space_group": "Cmmm", "property": "band gap", "method": {"name": "HSE06, without phonons or spin–orbit coupling", "program": "dft", "known_error": "In our tests HSE06 closed several narrow gaps, of up to 0.3 eV, and an optical one of 0.75 eV. A zero can also be false where the real crystal has a lower symmetry."}, "notes": ["The remaining notes are on the crystal's structure and ground state.", "r²SCAN puts the magnetic metals Cr, Fe and Co too low in energy beside many of their compounds, so one that has been made can seem unstable, most of all where that element is among its competing phases.", "r²SCAN can give a metal moments that are too large, or that the real one lacks, and can choose the wrong order."], "structure": {"cell": {"a": 3.807, "b": 13.777, "c": 3.987}, "sites": [["Y", "4i", 0, 0.135, 0], ["Co", "4j", 0, 0.2928, 0.5], ["Sn", "2c", 0.5, 0, 0.5]], "relaxed_in": "r²SCAN", "starting_structure": "a calculated one from the Alexandria database"}, "values": {"band_gap_eV": 0.0}, "ground_state": {"method": "r²SCAN", "program": "dft", "energy_above_hull_meV_per_atom": 87, "band_gap_eV": 0.0, "band_gap_with_spin_orbit_eV": 0.0, "magnetic_order": "antiferromagnetic"}, "run_times": {"this_property": ["HSE06 single point with band energies (10 atoms, 80 k-points, bands at 8 k-points, spin-polarised): 70 s on 16 vCPUs (AMD EPYC).", "HSE06 single point (10 atoms, 80 k-points, spin-polarised): 53 s on 16 vCPUs (AMD EPYC).", "Together these used 33 vCPU-minutes."]}}